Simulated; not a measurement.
{"formula": "Y2Pt3Si5", "space_group": "Ibam", "property": "orbital make-up of the electronic states", "method": {"name": "r²SCAN, with Löwdin's projections of the states", "program": "our DFT code", "known_error": "In our tests on 61 crystals, our DFT code and VASP agreed within 0.05 eV on a centre and 1 point on a share nine times in ten, but another choice of orbitals often changes a share by 10 to 60% of itself, and typically moves a centre by 0.1 eV, or by 0.3 for an early metal's d and 0.7 for a metal's p."}, "notes": ["Our DFT code projects the states on free atoms' orbitals, made orthogonal by Löwdin's method, and our own script averages over energy, so counts and shares are approximate.", "A shell's centre is the mean energy of the middle 80% of its filled states, over all its element's atoms, and its marks are the means around their 10% and 90% points. Its count includes its share of the bonds, so a formally empty shell has one too.", "Energies are from the Fermi level, and states are counted down to −12 eV, or −17 for Y 4d and Si 3p. A shell may have gaps between its marks, so its centre is a mean and needn't be a level. Weight in a distant band can pull a mark far out, and the centre too.", "Densities of states are of both spins, and are converged to about 5%, except beside narrow peaks and in dips. Those at the Fermi level are averaged over about 0.1 eV, so beside a steep edge they take in its tail.", "The rest of the states lies in shells that aren't named, such as most elements' outer s, or in no orbital, as between the atoms. Most metals' empty p shells aren't projected on, so their neighbours' counts and shares take in part of that weight.", "The d shell of Y is wide enough to take in part of the neighbours' states, so its weight in the filled states and at the Fermi level can be too high.", "These states are calculated without spin–orbit coupling, which would split Pt 5d."], "structure": {"cell": {"a": 9.968, "b": 11.325, "c": 6.015}, "sites": [["Y", "8j", 0.2301, 0.371, 0], ["Pt", "4a", 0, 0, 0.25], ["Pt", "8j", 0.114, 0.6368, 0], ["Si", "4b", 0.5, 0, 0.25], ["Si", "8g", 0, 0.2291, 0.25], ["Si", "8j", 0.15, 0.1133, 0]], "relaxed_in": "r²SCAN", "starting_structure": "a calculated one from the Alexandria database"}, "values": {"filled_shells": {"Y 4d": {"electrons_per_atom": 2.2, "centre_eV": -3.32, "lower_mark_eV": -8.8, "upper_mark_eV": -0.7}, "Pt 5d": {"electrons_per_atom": 8.9, "centre_eV": -5.09, "lower_mark_eV": -7.2, "upper_mark_eV": -2.7}, "Si 3p": {"electrons_per_atom": 2.9, "centre_eV": -4.68, "lower_mark_eV": -8.8, "upper_mark_eV": -1.3}}, "states_at_the_fermi_level_per_eV_per_atom": 0.23, "mean_states_per_eV_per_atom_in_ranges_from_the_fermi_level": {"−1.5 to 0 eV": 0.31, "−0.3 to 0 eV": 0.23, "0 to 0.3 eV": 0.24, "0 to 1.5 eV": 0.3}, "shares_at_the_fermi_level_percent": {"Si 3p": 39, "Y 4d": 26, "Pt 5d": 18, "the rest": 17}, "states_at_the_fermi_level_per_eV_per_atom_of_its_element": {"Y 4d": 0.3, "Pt 5d": 0.14, "Si 3p": 0.18}}, "ground_state": {"method": "r²SCAN", "program": "our DFT code", "energy_above_hull_meV_per_atom": 0, "magnetic_order": "none"}, "notes_on_the_results": {"notes": ["Within 1.5 eV of the Fermi level the density of states, per eV and atom and averaged over about 0.1 eV, is highest (0.46) at −1.25 eV. Within 1.5 eV of the Fermi level it is lowest (0.18) at −0.40 eV."]}, "run_times": {"this_property": ["Our DFT code, r²SCAN single point with density of states (20 atoms, 7×7×7 k-mesh, 13×13×13 k-mesh for the density of states): 86 s on 16 vCPUs (AMD EPYC)."]}}